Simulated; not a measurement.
{"film": "amorphous In–Sn oxide (In:Sn = 5:1)", "defect": "one added H", "series": "Added H atoms in amorphous In–Sn oxide (In:Sn = 5:1), from site to site", "method": "Plane-wave PAW DFT in our DFT code, at the one k-point (¼, ¼, ¼) and at the film's own fixed lattice. r²SCAN found the structures, with the middle of a smooth cutoff at 330 eV in the searches and then at 540 eV. HSE06, DD-PBE0 and HISS are single points at those structures, at 510 eV. DD-PBE0 has 1/ε∞ = 0.242 of exact exchange, by the film's calculated ε∞, and HISS is a double range-separated hybrid. An even number of electrons was relaxed without spin, and then tested for a lower magnetic state in r²SCAN, but in the hybrids only at saddles with a narrow gap. \"HSE06, relaxed\" is no single point, but has each structure converged again in HSE06. At each charge DFT relaxed starting structures about the site, and for a full shell that stayed there a learned potential proposed more. The lowest form at the site was taken, which needn't be the lowest in the cell. Where hops were searched, it then settled, step by step, into any lower minimum that it reaches with its electrons kept, either over less than 0.2 eV or, if that minimum is no hop away, by a way no higher than its lowest hop. Values are for the settled form unless they say otherwise. H was searched throughout one sphere, of radius 3.5 Å about an O, so its forms lie at different places. At +1 it's a hydroxyl. At −1 it was searched as H⁻ on metal, and separately as a hydroxyl beside two electrons that metals trap within 4.2 Å of the H, and a level takes the lower of those in each method unless it says otherwise. That second search mostly began by drawing two metals together as the O between them made way, or by making room for a lone pair on any Sn, Sb or Ge. It had no learned potential, hops or settling, so how fast its form arises is unknown, and charge 0 wasn't started from it. A hop moves an O or H by over 1.5 Å to another site, or changes what an H is bonded to. It keeps any trapped electrons at every minimum and saddle on its way, and in r²SCAN has a barrier back of at least 0.15 eV. Its barrier is r²SCAN's highest saddle over the start, with no zero-point energy or correction for images. Where it has several, those within 0.1 eV of that one were tested too, and some lower ones, as where its prefactor is large. Its rate adds the waiting time over any of them that lengthens the wait by a quarter or more in some method. An untested one may still be the slowest. A rate is along that one way, and counts no time in any minimum but the start. A hop's end may fall further. A single hop may be undone, so these aren't the activation energies of diffusion. Climbing-image nudged elastic bands (NEBs) ran towards the likeliest neighbouring minima. A saddle was sought at each hump, and any that converged was relaxed down both sides, until saddles, or NEBs with no hump, joined the two ends, or a few rounds had run. The lowest hops found are given, with each sort of end in turn. Rates are from harmonic transition-state theory with quantum modes and no thermal expansion, times Skodje and Truhlar's tunnelling factor for a parabolic barrier. A prefactor is one saddle's rate divided by exp(−barrier/kT), so it includes the zero-point energy, which the barrier leaves out. Every method's rate has r²SCAN's prefactor, in which any other mode within 15 cm⁻¹ of zero counts as 15. The modes are the whole cell's, at the lower cutoff. Structures and charges are r²SCAN's. A metal counts as bonded to O and to H within 2.65 and 2.45 Å for In and 2.6 and 2.35 Å for Sn. A bond to O is broken or made if it passes that by 0.15 Å on both sides. Coordinates are in Å from the O, the vacant site, the H or the middle of two H.", "film's_making": "The film is modelled by 6 cubic and periodic cells of 155 atoms, with no surface and no hydrogen of their own. They're fully oxidised (In at +3, Sn at +4), so no cation dopes them, and they have no carriers. A learned potential cooled each from a melt, at 30 K/ps from 1,900 to 700 K, at no pressure. Its cations began mixed at random, and cells so small can't show whether they would separate. 3 more of this film's cells were dropped for beginning to crystallise. r²SCAN relaxed the cells to zero pressure, though a cube keeps a shear stress, mostly of 1 to 2 GPa, and aged them: it put a vacancy (neutral, and +2) or a proton at each O, or a hydride beside each metal atom, relaxed, undid that and relaxed again, and kept forms that were over 0.04 eV lower with no O–O or metal–metal bond. A wider search can still find lower ones. A sputtered or ALD film isn't made so, and its structure may differ.", "known_errors": "A random sample of defects was repeated, across some tens of amorphous oxides of In or Sn with various other cations. At the same structures, 55 r²SCAN barriers differed in VASP by 0.04 eV (root mean square; 5% of their mean). Against the RPA at the same structures, 227 barriers differed by 14% of their mean in r²SCAN, 8% in HSE06, 7% in DD-PBE0 and 18% in HISS (root mean squares). On average r²SCAN's were 7% lower, and HISS's 7% higher. The following tests are of the same methods in amorphous In–Ga–Zn oxides, and not in this film. At 34 sites r²SCAN's search was repeated with twice the effort and another seed. Of their 50 lowest barriers, 37 stayed within 0.05 eV. The rest moved by a median of 24%, and three several-fold, mostly as the defect began in another form. At the full cutoff and with opposite finite differences, 12 hops' r²SCAN prefactors moved by 0.08 of a decade (root mean square; 20%), but the harmonic approximation itself wasn't tested. Converged again in cells eight times as large, in r²SCAN at the lower cutoff, 61 barriers moved by 0.10 eV (root mean square; 12% of their mean), and most where the defect rearranges the film widely. Nine more had saddles whose filled level lay over r²SCAN's conduction edge or within 0.3 eV of it, and at least four of those ionised. Even with their electrons kept at the defect, the nine fell by 25% on average (17% in HSE06 at those structures), and two by over 75%. ", "lab_check": "Nothing that this method gives for defects in this film has been checked against measurements. Against six measured amorphous oxides with Sn or Mg, HSE06's gaps were on average 31% too narrow, and HISS's and DD-PBE0's 12 and 15% off (root mean squares). What follows is of the same method in oxides of In, Ga and Zn alone. We found no measurement of single hops in a film, or of H⁻'s, so only H⁺'s long-range diffusion was tested. For H⁺ in crystalline In₂O₃, HSE06's diffusivity at 450 °C was 6 times the measured one, within our bar of 30 times, but its activation energy was 44% (0.21 eV) too high, which misses our bar of 25%. In amorphous InGaZnO₄, HSE06's diffusivity (a geometric mean of eight cells) was off from four measured ones by a factor of 12 (from the logarithms' root mean square), within the bar of 30, being about 12 times too low at 100 °C and 19 times too high at 400. Its activation energy was 54% (0.44 eV) over the slope through those four, which misses the bar of 25%, and the other methods' were 46 to 68% over. The search was widened after the first comparison, in which HSE06 had a factor of 14 and 61%. The four are from one study, by way of a later paper's figure, of films rich in H whose ratio we took to be 1:1:1, and don't lie on one line: deuterium's slope up to 200 °C is 0.89 eV, and H's from 300 °C is 1.29. In crystalline ZnO, where we set no bar as measured slopes disagree, HSE06's diffusivity at 300 °C was about 85 times two measured ones, which traps may lower. Models of films' anneals and transistors' drift that were built on like calculations have missed their tests against measurements.", "cell": {"atoms": "In50 Sn10 O95", "side_Å": 12.67, "film's_density_g/cm³": 6.92}, "site": "cell 4, site 110, an O that was chosen at random, apart from its cell's others", "charges": [{"charge": "+1", "start": {"hydrogen_is": "a hydroxyl", "hydrogen": [{"nearest_O_Å": 0.984, "next_O_Å": 1.87, "between_those_O_Å": 2.85, "nearest_O's_metals": "In at 2.24 Å (5 O), In at 2.28 Å (6 O), In at 2.40 Å (6 O)", "Bader_charge_e": 0.59}]}, "search": "32 relaxations at neighbouring places, 30 NEBs and 36 saddles, after pooling with another search in this cell", "hops": [{"hop": "the proton moves to another O", "saddles_on_the_way": 1, "H_moves_Å": [1.36], "film's_change": {"furthest_move": "In by 0.60 Å", "move_over_0.5_Å": "1 In", "bonds_broken": "1 In–O", "bonds_made": "1 In–O"}, "saddle": {"its_unstable_mode_moves_most": "H", "hydrogen": [{"nearest_O_Å": 1.219, "next_O_Å": 1.27, "between_those_O_Å": 2.42, "nearest_O's_metals": "In at 2.15 Å (5 O), In at 2.25 Å (6 O), In at 2.41 Å (6 O)", "Bader_charge_e": 0.58}], "atoms_within_3.5_Å_of_the_moving_H_xyz": "H 0.00 0.00 0.00; O -0.59 -0.29 1.02; O 1.07 0.15 -0.67; In 1.57 0.06 1.53; O -1.14 1.47 -1.50; In -0.57 -2.40 0.58; In 0.84 1.94 -1.98; In -2.22 -0.37 -1.88; In 1.29 -1.09 -2.47; O 0.87 -2.64 -1.17; O 1.29 -2.25 1.60; O -2.09 -2.19 -0.88; O -3.15 0.43 0.05; Sn -2.33 2.25 -0.14; O 1.67 2.21 1.95; O -0.64 -0.99 -3.26; In -2.68 -0.03 2.21; O -1.27 2.93 1.39", "imaginary_wavenumber_cm⁻¹": 1212}, "end": {"hydrogen_is": "a hydroxyl", "hydrogen": [{"nearest_O_Å": 0.98, "next_O_Å": 1.86, "between_those_O_Å": 2.59, "nearest_O's_metals": "In at 2.26 Å (6 O), In at 2.28 Å (5 O), In at 2.37 Å (7 O)", "Bader_charge_e": 0.59}]}, "end_over_the_start_eV": {"r²SCAN": 0.0, "HSE06": 0.05, "DD-PBE0": 0.05, "HISS": 0.1}, "barrier_eV": {"r²SCAN": 0.55, "HSE06": 0.61, "DD-PBE0": 0.62, "HISS": 0.72}, "barrier's_range_across_methods": {"eV": 0.17, "percent_of_their_mean": 27}, "zero-point_change_eV": -0.14, "rates": {"100 °C": {"prefactor_THz": 1900.0, "log10_of_the_rate_per_second": {"r²SCAN": 7.8, "HSE06": 7.0, "DD-PBE0": 7.0, "HISS": 5.5}, "range_in_decades": 2.3, "H's_rate_over_D's": 6.9}, "250 °C": {"prefactor_THz": 360.0, "log10_of_the_rate_per_second": {"r²SCAN": 9.2, "HSE06": 8.6, "DD-PBE0": 8.6, "HISS": 7.6}, "range_in_decades": 1.6, "H's_rate_over_D's": 3.4}, "400 °C": {"prefactor_THz": 170.0, "log10_of_the_rate_per_second": {"r²SCAN": 10.1, "HSE06": 9.6, "DD-PBE0": 9.6, "HISS": 8.8}, "range_in_decades": 1.3, "H's_rate_over_D's": 2.6}}}, {"hop": "the proton moves to another O", "saddles_on_the_way": 3, "at_the_highest": "a rearrangement on the way", "H_moves_Å": [2.66], "film's_change": {"furthest_move": "In by 1.62 Å", "move_over_0.5_Å": "3 In and 4 O", "bonds_broken": "8 In–O", "bonds_made": "8 In–O"}, "saddle": {"its_unstable_mode_moves_most": "In", "hydrogen": [{"nearest_O_Å": 0.967, "next_O_Å": 1.95, "between_those_O_Å": 2.67, "nearest_O's_metals": "In at 2.24 Å (6 O), In at 2.26 Å (6 O), In at 2.32 Å (6 O)", "Bader_charge_e": 0.56}], "atoms_within_3.5_Å_of_the_moving_H_xyz": "H 0.00 0.00 0.00; O 0.32 -0.38 0.83; O -1.83 0.29 -0.61; In -1.82 0.00 1.64; In -0.49 -0.55 -2.38; O 1.90 0.05 -1.64; In 2.51 -0.01 0.52; In 0.06 -2.61 0.61; O -0.91 -2.26 -1.40; Sn -1.42 2.21 -1.01; O -0.27 2.85 0.48; O -0.25 1.52 -2.47; O -2.08 -2.08 1.07; O 2.22 -2.28 0.57", "imaginary_wavenumber_cm⁻¹": 77}, "end": {"hydrogen_is": "a hydroxyl", "hydrogen": [{"nearest_O_Å": 0.968, "next_O_Å": 2.22, "between_those_O_Å": 2.74, "nearest_O's_metals": "In at 2.16 Å (5 O), In at 2.24 Å (6 O), In at 2.31 Å (6 O)", "Bader_charge_e": 0.58}]}, "end_over_the_start_eV": {"r²SCAN": 0.18, "HSE06": 0.24, "DD-PBE0": 0.24, "HISS": 0.33}, "barrier_eV": {"r²SCAN": 0.79, "HSE06": 0.94, "DD-PBE0": 0.93, "HISS": 1.18}, "barrier's_range_across_methods": {"eV": 0.39, "percent_of_their_mean": 40}, "zero-point_change_eV": -0.05, "rates": {"100 °C": {"prefactor_THz": 9.1, "log10_of_the_rate_per_second": {"r²SCAN": 2.3, "HSE06": 0.3, "DD-PBE0": 0.4, "HISS": -3.0}, "range_in_decades": 5.2, "H's_rate_over_D's": 1.0}, "250 °C": {"prefactor_THz": 7.6, "log10_of_the_rate_per_second": {"r²SCAN": 5.2, "HSE06": 3.8, "DD-PBE0": 3.9, "HISS": 1.5}, "range_in_decades": 3.7, "H's_rate_over_D's": 1.0}, "400 °C": {"prefactor_THz": 7.1, "log10_of_the_rate_per_second": {"r²SCAN": 6.9, "HSE06": 5.8, "DD-PBE0": 5.9, "HISS": 4.0}, "range_in_decades": 2.9, "H's_rate_over_D's": 1.0}}, "notes": ["At the end, relaxing in HSE06 led to another structure, with a move of 0.7 Å, so that has no value."]}, {"hop": "the proton moves to another O", "saddles_on_the_way": 3, "H_moves_Å": [2.26], "film's_change": {"furthest_move": "In by 1.66 Å", "move_over_0.5_Å": "3 In", "bonds_broken": "4 In–O", "bonds_made": "6 In–O"}, "saddle": {"its_unstable_mode_moves_most": "H", "hydrogen": [{"nearest_O_Å": 1.142, "next_O_Å": 1.37, "between_those_O_Å": 2.49, "nearest_O's_metals": "Sn at 2.05 Å (5 O), Sn at 2.15 Å (6 O)", "Bader_charge_e": 0.6}], "atoms_within_3.5_Å_of_the_moving_H_xyz": "H 0.00 0.00 0.00; O -0.28 1.09 -0.17; O 0.05 -1.37 0.01; Sn -1.57 0.61 -1.70; In -1.91 -1.40 1.02; O 2.45 0.72 0.58; In 2.23 -1.38 0.05; Sn 1.46 2.35 -0.23; O -0.30 -0.23 -2.94; O -2.58 -0.98 -1.12; O -2.32 0.35 2.23; O 0.49 1.30 2.98; O 2.10 -1.38 -2.22; O 2.17 1.79 -1.95; In -2.23 2.23 1.43; O -3.05 1.64 -0.53", "imaginary_wavenumber_cm⁻¹": 694}, "end": {"hydrogen_is": "a hydroxyl", "hydrogen": [{"nearest_O_Å": 0.977, "next_O_Å": 2.12, "between_those_O_Å": 2.72, "nearest_O's_metals": "Sn at 2.10 Å (5 O), Sn at 2.21 Å (6 O), In at 2.62 Å (6 O)", "Bader_charge_e": 0.61}]}, "end_over_the_start_eV": {"r²SCAN": 0.45, "HSE06": 0.5, "DD-PBE0": 0.5, "HISS": 0.57}, "barrier_eV": {"r²SCAN": 0.81, "HSE06": 0.91, "DD-PBE0": 0.91, "HISS": 1.12}, "barrier's_range_across_methods": {"eV": 0.3, "percent_of_their_mean": 32}, "zero-point_change_eV": -0.16, "other_saddles_that_slow_it": [{"over_r²SCAN's_highest_eV": {"r²SCAN": -0.02, "HSE06": 0.03, "DD-PBE0": 0.02, "HISS": 0.07}, "imaginary_wavenumber_cm⁻¹": 77, "zero-point_change_eV": -0.05, "prefactor_THz": {"100 °C": 9.1, "250 °C": 7.6, "400 °C": 7.1}}], "rates": {"100 °C": {"prefactor_THz": 6500.0, "log10_of_the_rate_per_second": {"r²SCAN": 2.3, "HSE06": 0.3, "DD-PBE0": 0.4, "HISS": -3.0}, "range_in_decades": 5.3, "H's_rate_over_D's": 1.0}, "250 °C": {"prefactor_THz": 1900.0, "log10_of_the_rate_per_second": {"r²SCAN": 5.2, "HSE06": 3.8, "DD-PBE0": 3.9, "HISS": 1.5}, "range_in_decades": 3.8, "H's_rate_over_D's": 1.0}, "400 °C": {"prefactor_THz": 1000.0, "log10_of_the_rate_per_second": {"r²SCAN": 6.9, "HSE06": 5.8, "DD-PBE0": 5.9, "HISS": 4.0}, "range_in_decades": 2.9, "H's_rate_over_D's": 1.0}}, "notes": ["Its prefactor is unusually large, as the modes are much softer at the saddle. The harmonic rate may be too high.", "Its rates, and H's over D's (in r²SCAN), count the other saddle given too, while the barrier and the prefactor beside them are those of r²SCAN's highest alone. A height over it is from single points at both saddles, as the search left them, with spin tested only at a narrow gap."]}, {"hop": "the proton moves to another O", "saddles_on_the_way": 2, "H_moves_Å": [2.84], "film's_change": {"furthest_move": "In by 1.81 Å", "move_over_0.5_Å": "3 In and 1 O", "bonds_broken": "5 In–O", "bonds_made": "8 In–O"}, "saddle": {"its_unstable_mode_moves_most": "H", "hydrogen": [{"nearest_O_Å": 1.185, "next_O_Å": 1.31, "between_those_O_Å": 2.49, "nearest_O's_metals": "In at 2.06 Å (5 O), Sn at 2.19 Å (6 O), In at 2.43 Å (6 O)", "Bader_charge_e": 0.58}], "atoms_within_3.5_Å_of_the_moving_H_xyz": "H 0.00 0.00 0.00; O -0.41 -0.57 -0.95; O 0.65 0.66 0.93; In 1.08 0.57 -1.80; In 0.58 -1.40 1.69; O -1.54 -0.73 1.62; O -1.78 1.92 0.03; In -2.72 -0.16 -0.32; In -1.15 1.38 2.09; O 0.46 -2.93 0.20; Sn -0.72 -2.67 -1.47; O 0.53 2.64 -1.74; O 2.79 -0.90 1.29; O 2.57 -1.06 -1.82; In 2.90 1.35 1.16; O 2.90 1.47 -1.07; O -2.50 -2.31 -0.68", "imaginary_wavenumber_cm⁻¹": 1103}, "end": {"hydrogen_is": "a hydroxyl", "hydrogen": [{"nearest_O_Å": 0.979, "next_O_Å": 1.89, "between_those_O_Å": 2.87, "nearest_O's_metals": "In at 2.07 Å (6 O), Sn at 2.08 Å (6 O)", "Bader_charge_e": 0.58}]}, "end_over_the_start_eV": {"r²SCAN": 0.59, "HSE06": 0.73, "DD-PBE0": 0.72, "HISS": 0.95}, "barrier_eV": {"r²SCAN": 1.25, "HSE06": 1.39, "DD-PBE0": 1.39, "HISS": 1.66}, "barrier's_range_across_methods": {"eV": 0.41, "percent_of_their_mean": 29}, "zero-point_change_eV": -0.17, "rates": {"100 °C": {"prefactor_THz": 7600.0, "log10_of_the_rate_per_second": {"r²SCAN": -1.0, "HSE06": -2.9, "DD-PBE0": -2.8, "HISS": -6.6}, "range_in_decades": 5.6, "H's_rate_over_D's": 5.9}, "250 °C": {"prefactor_THz": 1400.0, "log10_of_the_rate_per_second": {"r²SCAN": 3.1, "HSE06": 1.8, "DD-PBE0": 1.8, "HISS": -0.9}, "range_in_decades": 4.0, "H's_rate_over_D's": 3.2}, "400 °C": {"prefactor_THz": 660.0, "log10_of_the_rate_per_second": {"r²SCAN": 5.5, "HSE06": 4.4, "DD-PBE0": 4.4, "HISS": 2.4}, "range_in_decades": 3.1, "H's_rate_over_D's": 2.5}}}], "notes": ["At the start, relaxing in HSE06 led to another structure, with a move of 0.6 Å, so that has no value."]}, {"charge": "−1", "start": {"hydrogen_is": "H on metal", "hydrogen": [{"nearest_O_Å": 2.456, "its_metals": "In at 1.79 Å (5 O), In at 2.33 Å (6 O), In at 2.36 Å (6 O)", "Bader_charge_e": -0.44}]}, "search": "22 relaxations at neighbouring places, 11 NEBs and 16 saddles", "ionising": "It can give electrons to the conduction band, as it becomes a hydroxyl. In r²SCAN the lowest such way found has its top 0.89 eV over the start. That is only an upper bound, and has no rate, since the band lies well over its true edge at this k-point. That way is lower than any hop that was found at this charge, so in r²SCAN it would probably ionise first.", "hops": [{"hop": "H moves among the metals", "saddles_on_the_way": 1, "H_moves_Å": [3.37], "film's_change": {"furthest_move": "O by 1.26 Å", "move_over_0.5_Å": "4 O and 1 In", "bonds_broken": "5 In–O", "bonds_made": "4 In–O"}, "saddle": {"its_unstable_mode_moves_most": "H", "hydrogen": [{"nearest_O_Å": 2.338, "its_metals": "In at 2.26 Å (5 O), In at 2.44 Å (6 O)", "Bader_charge_e": -0.44}], "atoms_within_3.5_Å_of_the_moving_H_xyz": "H 0.00 0.00 0.00; In -1.02 0.63 1.91; O 0.82 2.19 -0.06; O 0.89 -0.28 2.17; O -1.03 0.23 -2.19; In 0.98 -2.01 0.98; O -1.47 -1.90 0.47; In 1.02 -0.44 -2.37; In 2.25 1.02 0.96; O 0.88 -2.27 -1.09; In -2.54 -0.51 -0.93; In -0.52 2.32 -1.64; O -2.72 1.12 0.66; O 3.05 -0.95 0.67", "imaginary_wavenumber_cm⁻¹": 588}, "end": {"hydrogen_is": "H on metal", "hydrogen": [{"nearest_O_Å": 2.478, "its_metals": "In at 1.81 Å (4 O), In at 1.86 Å (5 O)", "Bader_charge_e": -0.43}]}, "end_over_the_start_eV": {"r²SCAN": 0.57, "HSE06": 0.59, "DD-PBE0": 0.59, "HISS": 0.66, "HSE06, relaxed": 0.58}, "barrier_eV": {"r²SCAN": 1.54, "HSE06": 1.55, "DD-PBE0": 1.55, "HISS": 1.72, "HSE06, relaxed": 1.53}, "barrier's_range_across_methods": {"eV": 0.19, "percent_of_their_mean": 12}, "zero-point_change_eV": -0.08, "rates": {"100 °C": {"prefactor_THz": 1000.0, "log10_of_the_rate_per_second": {"HSE06": -5.9, "DD-PBE0": -5.9, "HISS": -8.2, "HSE06, relaxed": -5.7}, "range_in_decades": 2.5, "H's_rate_over_D's": 2.2}, "250 °C": {"prefactor_THz": 620.0, "log10_of_the_rate_per_second": {"HSE06": -0.1, "DD-PBE0": -0.1, "HISS": -1.7, "HSE06, relaxed": 0.1}, "range_in_decades": 1.8, "H's_rate_over_D's": 1.8}, "400 °C": {"prefactor_THz": 500.0, "log10_of_the_rate_per_second": {"HSE06": 3.1, "DD-PBE0": 3.1, "HISS": 1.8, "HSE06, relaxed": 3.2}, "range_in_decades": 1.4, "H's_rate_over_D's": 1.6}}, "notes": ["At the saddle, in r²SCAN, the highest filled level lies over the conduction edge or within 0.3 eV of it, so in a larger cell the band may take its electrons."]}]}], "note_on_the_runs": "A run of rough relaxations has up to four, with the time of all and the steps of the longest.", "run_times": ["rough r²SCAN relaxations of a search, in our DFT code, 15 runs (156 atoms): 195 to 3,188 s each on 4 vCPUs (AMD EPYC, Intel Xeon).", "rough r²SCAN bands, with their saddles and descents, in our DFT code, 41 runs (156 atoms): 136 to 5,323 s each on 4 vCPUs (AMD EPYC, AMD EPYC 9755, Intel Xeon).", "r²SCAN saddle search and single point, in our DFT code, 6 runs (156 atoms): 189 to 401 s each on 8 vCPUs (AMD EPYC, Intel Xeon).", "a rough r²SCAN saddle and its descents, in our DFT code (156 atoms): 320 s on 4 vCPUs (Intel Xeon).", "single points in HSE06, DD-PBE0, HISS, with the search for lower states, in our DFT code, 10 runs (156 atoms): 37 to 88 s each on one H100.", "HSE06 saddle search and single point, in our DFT code, 5 runs (156 atoms): 27 to 44 s each on one H100.", "r²SCAN relaxation and single point, in our DFT code, 5 runs (156 atoms): 152 to 668 s each on 8 vCPUs (AMD EPYC, Intel Xeon).", "HSE06 relaxation and single point, in our DFT code, 5 runs (156 atoms): 21 to 41 s each on one H100.", "the whole cell's rough r²SCAN force constants, by finite differences, in our DFT code, 7 runs (156 atoms): 140 to 195 s each on one H100.", "single points in r²SCAN, HSE06, DD-PBE0, HISS, with the search for lower states, in our DFT code, 2 runs (156 atoms): 38 s each on one H100."]}